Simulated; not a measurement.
{"formula": "CoSn(SO4)2", "space_group": "P-1", "property": "phonon spectrum", "method": {"name": "harmonic phonons by finite displacements in r²SCAN+U", "program": "Our DFT code for the forces and phonopy 4.13 for the dynamical matrices, with our own scripts for the force constants, their interpolation and the sums", "known_error": "In our tests of r²SCAN, 11 of 136 crystals with a measured structure had an imaginary mode, and in 7 crystals whose lowest mode was at 20i to 73i cm⁻¹, VASP's lay within 9 cm⁻¹ of it. Those tests had phonopy's usual interpolation, and not this one, which hasn't been tested against measurement. It's least sure for the softest sound waves, which it can make too stiff or too soft, above all in layers, chains or molecules."}, "notes": ["The force constants are from frozen waves at 8 distinct wavevectors, on a superlattice that is at least 9 Å across.", "The LO–TO splitting is from Born charges and ε∞ found by perturbation theory in our DFT code with PBEsol+U, on the crystal as relaxed in PBEsol+U, with a U of 3.32 eV on Co, so the longitudinal modes and the highest frequency are less sure than the rest.", "The optical frequencies at Γ are without the shift of the longitudinal modes.", "The zone's boundary is listed only where a wave doubles the cell.", "A negative frequency is an imaginary one.", "Wavevectors q are in the reciprocal axes of the conventional cell.", "The values leave out spin–orbit coupling.", "The remaining notes are on the crystal's structure and ground state.", "The crystal's structure is within 0.1 Å of space group C2/m.", "In our tests on oxides, the gap in r²SCAN with a U missed measured ones by 0.5 eV on average, and was about as often too wide as too narrow.", "r²SCAN+U can choose the wrong magnetic order, or give one to a crystal that really has none.", "With a U, an order of the d orbitals can distort a crystal far more than it really does."], "caution": "Some of these results are doubtful; see the notes after them.", "values": {"has_imaginary_modes": true, "most_imaginary_frequency_cm-1": -74, "most_imaginary_at": "q = (1/2, 0, 0)", "highest_frequency_cm-1": 1247, "optical_frequencies_at_gamma_cm-1": [-14, 29, 84, 101, 113, 129, 140, 147, 152, 154, 204, 226, 229, 290, 300, 429, 430, 456, 474, 578, 582, 586, 588, 644, 661, 976, 983, 1005, 1007, 1048, 1074, 1167, 1218], "highest_longitudinal_frequency_at_gamma_cm-1": 1247, "frequencies_at_zone_boundary_cm-1": {"q = (1/2, 0, 0)": [-74, 32, 45, 69, 104, 106, 112, 113, 157, 159, 177, 181, 190, 201, 220, 242, 249, 286, 421, 429, 465, 494, 577, 585, 593, 596, 644, 655, 973, 976, 1022, 1045, 1061, 1126, 1184, 1212], "q = (0, 1/2, 0)": [-73, 38, 46, 66, 101, 105, 109, 112, 158, 159, 171, 185, 186, 205, 218, 240, 248, 290, 420, 426, 464, 494, 578, 584, 594, 595, 644, 654, 977, 978, 1022, 1058, 1058, 1121, 1182, 1217], "q = (0, 1/2, 1/2)": [-66, 49, 56, 68, 90, 101, 105, 130, 140, 164, 165, 174, 190, 203, 225, 228, 245, 300, 419, 428, 468, 490, 577, 585, 590, 598, 643, 657, 976, 978, 1038, 1055, 1059, 1101, 1185, 1212], "q = (1/2, 0, 1/2)": [-63, 51, 57, 66, 95, 105, 105, 135, 139, 163, 165, 170, 196, 201, 225, 229, 246, 296, 421, 430, 468, 491, 576, 585, 590, 598, 642, 657, 970, 977, 1028, 1049, 1068, 1108, 1186, 1205], "q = (1/2, 1/2, 1/2)": [-45, -25, 78, 78, 96, 101, 116, 131, 141, 151, 154, 164, 165, 199, 220, 232, 237, 294, 416, 444, 450, 489, 579, 583, 588, 591, 645, 665, 980, 987, 997, 1028, 1086, 1092, 1201, 1213], "q = (1/2, 1/2, 0)": [-42, 15, 37, 74, 97, 114, 129, 129, 130, 144, 165, 168, 192, 198, 224, 228, 228, 284, 428, 434, 461, 473, 581, 584, 587, 590, 655, 659, 983, 985, 1010, 1014, 1077, 1099, 1206, 1220], "q = (0, 0, 1/2)": [-36, 32, 52, 68, 70, 90, 98, 102, 104, 131, 174, 177, 180, 203, 218, 241, 272, 341, 422, 440, 459, 473, 581, 581, 587, 588, 657, 670, 976, 983, 994, 1020, 1058, 1080, 1213, 1237]}, "dispersion_cm-1": {"(ζ, 0, 0)": {"ζ = 0": [0, 0, 0, 27, 49, 89, 101, 114, 129, 142, 147, 154, 177, 226, 227, 252, 290, 305, 429, 433, 458, 474, 579, 582, 588, 594, 645, 661, 977, 983, 1005, 1035, 1074, 1119, 1194, 1218], "ζ = 1/4*": [-28, 37, 46, 63, 90, 96, 118, 121, 128, 139, 159, 165, 183, 210, 235, 242, 262, 298, 425, 431, 467, 479, 577, 584, 591, 596, 644, 658, 974, 980, 1014, 1040, 1070, 1122, 1191, 1212], "ζ = 1/2": [-74, 32, 45, 69, 104, 106, 112, 113, 157, 159, 177, 181, 190, 201, 220, 242, 249, 286, 421, 429, 465, 494, 577, 585, 593, 596, 644, 655, 973, 976, 1022, 1045, 1061, 1126, 1184, 1212]}, "(0, ζ, 0)": {"ζ = 0": [0, 0, 0, 4, 61, 88, 101, 113, 129, 141, 147, 154, 178, 217, 226, 255, 290, 310, 429, 432, 458, 474, 579, 582, 588, 594, 645, 661, 979, 983, 1005, 1041, 1074, 1115, 1192, 1218], "ζ = 1/4*": [-32, 37, 44, 68, 83, 101, 120, 121, 126, 137, 157, 166, 183, 205, 233, 244, 264, 302, 424, 429, 466, 480, 577, 585, 591, 595, 644, 658, 976, 983, 1015, 1048, 1069, 1118, 1188, 1214], "ζ = 1/2": [-73, 38, 46, 66, 101, 105, 109, 112, 158, 159, 171, 185, 186, 205, 218, 240, 248, 290, 420, 426, 464, 494, 578, 584, 594, 595, 644, 654, 977, 978, 1022, 1058, 1058, 1121, 1182, 1217]}, "(0, 0, ζ)": {"ζ = 0": [-10, 0, 0, 0, 41, 84, 101, 129, 140, 147, 152, 154, 186, 204, 226, 238, 290, 331, 429, 432, 456, 474, 579, 582, 586, 588, 661, 663, 977, 983, 1005, 1007, 1062, 1074, 1218, 1228], "ζ = 1/4*": [-25, 25, 39, 44, 57, 81, 93, 115, 129, 143, 162, 164, 184, 208, 220, 239, 280, 336, 424, 437, 457, 474, 580, 582, 587, 588, 658, 668, 977, 983, 997, 1015, 1060, 1077, 1215, 1233], "ζ = 1/2": [-36, 32, 52, 68, 70, 90, 98, 102, 104, 131, 174, 177, 180, 203, 218, 241, 272, 341, 422, 440, 459, 473, 581, 581, 587, 588, 657, 670, 976, 983, 994, 1020, 1058, 1080, 1213, 1237]}}, "density_of_states": {"bin_width_cm-1": 100, "percent_of_modes": [13, 22, 13, 1, 11, 11, 6, 0, 0, 6, 9, 4, 3], "percent_imaginary": 2.5}, "mean_frequency_cm-1": null, "zero_point_energy_meV_per_atom": null, "vibrational_entropy_J_per_K_mol_atoms": null, "isochoric_heat_capacity_J_per_K_mol_atoms": null}, "structure": {"cell": {"a": 4.807, "b": 4.83, "c": 7.403, "alpha": 87.06, "beta": 86.69, "gamma": 65.9}, "sites": [["Co", "1a", 0, 0, 0], ["Sn", "1b", 0, 0, 0.5], ["S", "2i", 0.3674, 0.3687, 0.7787], ["O", "2i", 0.237, 0.7078, 0.7876], ["O", "2i", 0.2472, 0.2459, 0.9327], ["O", "2i", 0.2934, 0.7509, 0.2123], ["O", "2i", 0.2984, 0.2942, 0.6001]], "relaxed_in": "r²SCAN+U (U = 2.3 eV on Co)", "starting_structure": "a calculated one from the Alexandria database"}, "ground_state": {"method": "r²SCAN+U", "program": "our DFT code", "energy_above_hull_meV_per_atom": 49, "magnetic_order": "antiferromagnetic"}, "notes_on_the_results": {"notes": ["For the interpolation, each force constant, apart from the dipoles' part, which is summed by Ewald's method, is shared among its pair's periodic images, with weights that fall as the seventh power of their distance, and the shares are then adjusted to meet Born and Huang's conditions of rotational invariance and zero stress. That leaves the modes at the superlattice's own wavevectors as they were calculated.", "There are imaginary modes at 8 of the 8 wavevectors that were calculated. The lowest calculated mode is 74i cm⁻¹ at q = (1/2, 0, 0). It has 63% of its kinetic energy on Sn and 31% on O. Sn moves furthest. So the crystal would distort at 0 K, unless zero-point motion prevents it. Heat can make such a structure stable, which harmonic phonons can't show.", "The sums over the modes don't count as values, since they need every mode to be real. With every imaginary mode, which is 2.5% of all, taken as a real one of the same size, the sums over the zone give a mean frequency of 464 cm⁻¹, a zero-point energy of 86.2 meV per atom, and at 298 K an entropy of 21.5 and a heat capacity of 16.7 J/(K·mol of atoms). The lowest gap in the spectrum runs from 341 to 416 cm⁻¹.", "The forces are those of its calculated antiferromagnetic order at 0 K.", "Its d or f orbitals are ordered, and how its modes split depends on which of their states the search found.", "The dispersion's lines are in the reciprocal axes of the conventional cell, and run from Γ up to the wave that doubles the primitive cell. A point with * is interpolated, which is least sure for the lowest branches, and can make a real mode imaginary, or an imaginary one real. At ζ = 0 the longitudinal modes have their shift for that direction. On a superlattice under 10 Å across, a low mode with * can be off by half or more, as one was in our test of HfVGe.", "The remaining notes are on the crystal's structure and ground state.", "The crystal's relaxation began in space group C2/m with 12 atoms in the primitive cell, and didn't keep that symmetry."]}, "run_times": {"this_property": ["Our DFT code, r²SCAN+U single point, 178 runs (spin-polarised): from 14 s (24 atoms, 48 k-points) to 84 s (48 atoms, 24 k-points) on 16 vCPUs, summing to 1.9 h.", "Our DFT code, PBEsol+U single point, 2 runs (24 atoms, 45 k-points, spin-polarised): 10 s each on 16 vCPUs.", "Our DFT code, PBEsol+U single point, 2 runs (24 atoms, 16 k-points, spin-polarised, light settings): 14 to 16 s each on 4 vCPUs (AMD EPYC).", "Our DFT code, PBEsol+U search for the lowest filling of the orbitals, 2 runs (24 atoms, 12 k-points, spin-polarised, light settings): 13 s to 2.2 min each on 4 vCPUs (AMD EPYC).", "Our DFT code, PBEsol+U relaxation, 2 runs (24 atoms, spin-polarised): 22 s (128 k-points, 2 steps) and 27 s (45 k-points, 8 steps) on 16 vCPUs (AMD EPYC).", "Our DFT code, PBEsol+U single point with band energies, 2 runs (24 atoms, 128 k-points, spin-polarised): 20 s (bands at 30 k-points) and 38 s (bands at 146 k-points) on 16 vCPUs (AMD EPYC).", "Our DFT code, PBEsol+U DFPT permittivity and Born charges with their ground state (24 atoms, 54 k-points, further k-points of its own for the field's response, spin-polarised): 1.8 min on 16 vCPUs (AMD EPYC).", "phonopy, phonon spectrum and thermal properties from given force constants (12 atoms): 6 s on 4 vCPUs (AMD EPYC).", "phonopy, phonon spectrum and thermal properties from given force constants (12 atoms): 34 s on 1 vCPU (Intel Xeon).", "phonopy, phonon density of states from given force constants (12 atoms): 13 s on 1 vCPU (Intel Xeon).", "phonopy, phonon dispersion from given force constants (12 atoms): 1 s on 1 vCPU (Intel Xeon).", "Together these used 32 vCPU-hours."]}}